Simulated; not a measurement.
{"formula": "CaH4I2O10·4H2O", "space_group": "C2/c", "property": "effective masses", "method": {"name": "r²SCAN+rVV10 without spin–orbit coupling or phonons, as the bare bands' conductivity masses, averaged over each edge's carriers at 300 K", "program": "The DFT code and BoltzTraP2 26.3.1", "known_error": "We have no test on bands as narrow as its holes', whose masses depend strongly on the functional, and whose real carriers often hop as small polarons, while in our tests the electrons' masses of 12 semiconductors were 8% off HSE06's."}, "notes": ["A carrier's mass is the harmonic mean over directions.", "The distance to the next band is the least at one k-point, among the states within 0.1 eV of the edge.", "Coordinates of k are in the reciprocal axes of the conventional cell.", "The remaining notes are on the crystal's structure and ground state.", "The gap in r²SCAN+rVV10 is typically 20 to 30% too narrow, by our tests."], "caution": "Some of these results are doubtful; see the notes after them.", "values": {"electron_mass_mₑ": 0.91, "electron_masses_by_direction_mₑ": {"at 17° from a": 0.78, "at 17° from the normal to the ab plane": 0.94, "along b": 1.0}, "electron_density_of_states_mass_mₑ": 0.86, "effective_density_of_conduction_states_at_300_K_per_cm3": 2e+19, "conduction_bottom_at": "Γ", "distance_to_the_next_conduction_band_eV": 0.43, "hole_mass_mₑ": 13, "hole_masses_by_direction_mₑ": {"at 9° from the normal to the bc plane": 7.9, "along b": 18, "at 9° from c": 22}, "hole_density_of_states_mass_mₑ": 13, "effective_density_of_valence_states_at_300_K_per_cm3": 1.2e+21, "valence_top_at": "zone-boundary point k = (0, 0, 0.5)", "distance_to_the_next_valence_band_eV": 0.0}, "structure": {"cell": {"a": 19.822, "b": 5.484, "c": 11.259, "beta": 120.02}, "sites": [["Ca", "4e", 0, 0.0749, 0.25], ["H", "8f", 0.0325, 0.4163, 0.6547], ["H", "8f", 0.0372, 0.2552, 0.0379], ["H", "8f", 0.0803, 0.2004, 0.6485], ["H", "8f", 0.1194, 0.2665, 0.1721], ["H", "8f", 0.1686, 0.1803, 0.9827], ["H", "8f", 0.2415, 0.0944, 0.8096], ["I", "8f", 0.1784, 0.2636, 0.5218], ["O", "8f", 0.0291, 0.2404, 0.6383], ["O", "8f", 0.064, 0.2687, 0.1386], ["O", "8f", 0.0833, 0.3807, 0.4087], ["O", "8f", 0.1423, 0.0398, 0.9215], ["O", "8f", 0.17, 0.1481, 0.6641], ["O", "8f", 0.2134, 0.3502, 0.3878], ["O", "8f", 0.2096, 0.4158, 0.0972]], "relaxed_in": "r²SCAN+rVV10", "starting_structure": "a measured one from the Crystallography Open Database"}, "ground_state": {"method": "r²SCAN+rVV10", "program": "dft", "energy_above_hull_meV_per_atom": 39, "magnetic_order": "none"}, "notes_on_the_results": {"notes": ["Two bands meet at the valence top, to within 5 meV.", "HSE06 puts the valence top at Γ, so the holes' masses may differ from these."]}, "run_times": {"this_property": ["r²SCAN+rVV10 single point with band energies, 6 runs (58 atoms, 24 k-points): from 9 s (bands at 1 k-point) to 1.7 min (bands at 320 k-points) on 16 vCPUs (AMD EPYC), summing to 5.2 min.", "BoltzTraP2, band interpolation and Boltzmann transport (58 atoms, 14 bands, 394 irreducible k-points): 5 s on 4 vCPUs (AMD EPYC).", "Together these used 83 vCPU-minutes."]}}